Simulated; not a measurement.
{"formula": "ZrTa2Mn3", "space_group": "P4/mmm", "property": "relaxed structure and formation energy", "method": {"name": "r²SCAN", "program": "dft", "known_error": "On magnetic metals in our tests, it missed measured formation enthalpies by 0.08 eV per atom and volumes by 2% on average. Its competing phases and elements may have used any of our builds. Put on one zero, their energies agreed within 0.13 meV per atom in nine of ten, but about one magnetic run in fifty ended in another state."}, "notes": ["A learned potential took the relaxation's first steps, and DFT finished it. No distortion of lower symmetry was looked for, except any that an order of spins or orbitals brings, so the crystal may be unstable against one.", "The values with spin–orbit coupling rest on a further run, with no atom moved and the spins started along c. All the others leave it out.", "The hull is built from a list of measured and predicted phases of these elements, in the same method. Most of those were relaxed by a learned potential and then loosely by DFT, which in a few left the potential's cell as it was.", "In our tests the cohesive energies of 22 transition metals missed by 0.4 eV per atom on average, and a compound carries its elements' errors in proportion.", "The states at the Fermi level are averaged over about 0.1 eV.", "A label such as Mn1 counts that element's sites, in the structure's order.", "The formation energy is relative to ω-Zr (lower in r²SCAN than its usual form), bcc Ta and antiferromagnetic δ-Mn (lower in r²SCAN than its usual form).", "Our list of phases has no other structure of this formula, so none was compared."], "caution": "Some of these results are doubtful; see the notes after them.", "structure": {"cell": {"a": 3.079, "c": 9.31}, "sites": [["Zr", "1a", 0, 0, 0], ["Ta", "2g", 0, 0, 0.336], ["Mn", "1d", 0.5, 0.5, 0.5], ["Mn", "2h", 0.5, 0.5, 0.1796]], "relaxed_in": "r²SCAN", "before_relaxation": {"source": "a calculated one from the Alexandria database", "space_group": "P4/mmm", "cell": {"a": 3.096, "c": 9.353}, "sites": [["Zr", "1a", 0, 0, 0], ["Ta", "2g", 0, 0, 0.3359], ["Mn", "1d", 0.5, 0.5, 0.5], ["Mn", "2h", 0.5, 0.5, 0.1796]]}}, "values": {"formation_energy_eV_per_atom": -0.028, "energy_above_hull_meV_per_atom": 102, "cohesive_energy_eV_per_atom": 5.24, "band_gap_eV": 0.0, "states_at_fermi_level_per_eV_per_atom": 0.59, "unenhanced_sommerfeld_coefficient_mJ_per_K2_per_mol_of_atoms": 1.4, "density_g_per_cm3": 11.63, "volume_Å3_per_atom": 14.71, "magnetic_order": "ferromagnetic", "kind_of_order_is_decided_in_this_method": false, "net_moment_μB_per_formula_unit": 0.38, "formation_energy_with_spin_orbit_eV_per_atom": -0.038, "band_gap_with_spin_orbit_eV": 0.0, "states_at_fermi_level_with_spin_orbit_per_eV_per_atom": 0.6, "dimensions_of_bonding": 3, "is_polar": false, "nearest_neighbours_Å": {"Ta–Mn": 2.62, "Zr–Mn": 2.75}, "neighbours": {"Zr": "8 Mn at 2.75 Å, 4 Zr at 3.08 Å and 2 Ta at 3.13 Å", "Ta": "8 Mn (4 at 2.62 and 4 at 2.66 Å), 5 Ta (1 at 3.05 and 4 at 3.08 Å) and 1 Zr at 3.13 Å", "Mn1": "8 Ta at 2.66 Å and 6 Mn (2 at 2.98 and 4 at 3.08 Å)", "Mn2": "4 Ta at 2.62 Å, 4 Zr at 2.75 Å and 5 Mn (1 at 2.98 and 4 at 3.08 Å)"}, "lowest_mixture_of_other_formulas": [{"formula": "ZrMn2", "space_group": "P6_3/mmc", "share_of_atoms": 0.5, "formation_energy_eV_per_atom": -0.171, "structure_is_from": "the Materials Project"}, {"formula": "TaMn", "space_group": "Pm-3m", "share_of_atoms": 0.333, "formation_energy_eV_per_atom": -0.131, "structure_is_by_analogy": true}, {"formula": "Ta", "space_group": "P-42_1m", "share_of_atoms": 0.167, "formation_energy_eV_per_atom": -0.01, "lies_below_the_elements_reference": true, "structure_is_from": "the Materials Project"}], "energy_above_that_mixture_meV_per_atom": 102}, "notes_on_the_results": {"notes": ["The magnetic order is undecided, since the lowest states are too close to rank with confidence. DFT often gives a metal weak moments that the real one lacks, so this one's may not be real."]}, "run_times": {"relaxation_and_ground_state": ["The learned potential PET-OMat, first guess at the structure, which DFT may not use (6 atoms): 8 s on 4 vCPUs (Intel Xeon).", "r²SCAN single point, 21 runs: from 6 s (6 atoms, 486 k-points, light settings) to 40 s (12 atoms, 324 k-points, spin-polarised, light settings) on 4 vCPUs (AMD EPYC), summing to 6.7 min.", "r²SCAN single point, 5 runs (12 atoms, spin-polarised): from 11 s (300 k-points, light settings) to 27 s (512 k-points) on 16 vCPUs (AMD EPYC), summing to 89 s.", "r²SCAN relaxation (6 atoms, 432 k-points, 5 steps): 12 s on 4 vCPUs (AMD EPYC).", "r²SCAN relaxation, 6 runs: from 5 s (6 atoms, 1,024 k-points, 4 steps) to 36 s (12 atoms, 512 k-points, spin-polarised, 4 steps) on 16 vCPUs (AMD EPYC), summing to 1.7 min.", "r²SCAN single point, 5 runs (spin-polarised, light settings): from 29 s (6 atoms, 486 k-points) to 4.7 min (12 atoms, 216 k-points) on 4 vCPUs (AMD EPYC), summing to 9.7 min.", "r²SCAN single point with band energies (6 atoms, 1,024 k-points, bands at 234 k-points, spin-polarised): 15 s on 16 vCPUs (AMD EPYC).", "r²SCAN single point with density of states (6 atoms, 200 k-points, 1,600-point k-mesh for the density of states, spin-polarised): 19 s on 4 vCPUs (AMD EPYC).", "r²SCAN+SOC single point with density of states (6 atoms, 200 k-points, 1,600-point k-mesh for the density of states): 19 s on 16 vCPUs (AMD EPYC).", "Together these used 2.1 vCPU-hours."]}}